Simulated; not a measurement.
{"formula": "TiP2O7", "space_group": "P2_1", "property": "electric field gradients and quadrupole couplings", "method": {"name": "r²SCAN", "program": "dft", "known_error": "In our tests on 74 crystals, 83 quadrupole couplings of various elements lay typically 10% from the measured ones, and within 25% four times in five, though small ones can be far off."}, "notes": ["The gradients are for atoms at rest. Vzz is the tensor's principal value of largest size. A coupling is the size of eQVzz/h, for the isotope's tabulated quadrupole moment Q (Stone, IAEA, INDC(NDS)-0833, 2021). A site's number counts its element's sites in the structure's order.", "The remaining notes are on the crystal's structure and ground state.", "In a wide-gap oxide of Ti, V, Nb, Ta, Mo or W, the gap in r²SCAN is typically 0 to 15% below the measured edge of absorption, by our tests."], "values": {"sites": {"Ti": {"Vzz_1e21_V_per_m2": -0.79, "asymmetry": 0.3, "Vzz_axis": "at 37° to its shortest bond (to O)", "isotope": "49Ti", "quadrupole_coupling_size_MHz": 4.73, "highest_NQR_line_MHz": 1.0}, "P1": {"Vzz_1e21_V_per_m2": 4.62, "asymmetry": 0.06}, "P2": {"Vzz_1e21_V_per_m2": 4.82, "asymmetry": 0.26}, "O1": {"Vzz_1e21_V_per_m2": 9.67, "asymmetry": 0.1, "isotope": "17O", "quadrupole_coupling_size_MHz": 5.99, "highest_NQR_line_MHz": 1.79}, "O2": {"Vzz_1e21_V_per_m2": 9.53, "asymmetry": 0.12, "isotope": "17O", "quadrupole_coupling_size_MHz": 5.9, "highest_NQR_line_MHz": 1.76}, "O3": {"Vzz_1e21_V_per_m2": 9.7, "asymmetry": 0.07, "isotope": "17O", "quadrupole_coupling_size_MHz": 6.01, "highest_NQR_line_MHz": 1.8}, "O4": {"Vzz_1e21_V_per_m2": 9.15, "asymmetry": 0.17, "isotope": "17O", "quadrupole_coupling_size_MHz": 5.66, "highest_NQR_line_MHz": 1.69}, "O5": {"Vzz_1e21_V_per_m2": 13.0, "asymmetry": 0.51, "isotope": "17O", "quadrupole_coupling_size_MHz": 8.02, "highest_NQR_line_MHz": 2.3}, "O6": {"Vzz_1e21_V_per_m2": 9.16, "asymmetry": 0.09, "isotope": "17O", "quadrupole_coupling_size_MHz": 5.67, "highest_NQR_line_MHz": 1.7}, "O7": {"Vzz_1e21_V_per_m2": 9.25, "asymmetry": 0.31, "isotope": "17O", "quadrupole_coupling_size_MHz": 5.73, "highest_NQR_line_MHz": 1.69}}}, "structure": {"cell": {"a": 4.854, "b": 8.003, "c": 7.004, "beta": 105.71}, "sites": [["Ti", "2a", 0.2134, 0, 0.2304], ["P", "2a", 0.2412, 0.7401, 0.6129], ["P", "2a", 0.3899, 0.3157, 0.0039], ["O", "2a", 0.0219, 0.1849, 0.3277], ["O", "2a", 0.1495, 0.442, 0.9517], ["O", "2a", 0.1611, 0.847, 0.4276], ["O", "2a", 0.2815, 0.1399, 0.02], ["O", "2a", 0.4205, 0.8648, 0.779], ["O", "2a", 0.4191, 0.8238, 0.1353], ["O", "2a", 0.4335, 0.5932, 0.5983]], "relaxed_in": "r²SCAN", "starting_structure": "a calculated one from the Materials Project"}, "ground_state": {"method": "r²SCAN", "program": "dft", "energy_above_hull_meV_per_atom": 10, "magnetic_order": "none"}, "notes_on_the_results": {"notes": ["The remaining notes are on the crystal's structure and ground state.", "The crystal lies 10 meV per atom above another structure of this formula, one built by analogy with a form of TiAs₂O₇, in space group P2_1/c."]}, "run_times": {"this_property": ["r²SCAN single point with electric field gradients (20 atoms, 144 k-points): 15 s on 16 vCPUs (AMD EPYC)."]}}